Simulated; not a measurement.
{"formula": "Hg3BeTe4", "space_group": "I-42m", "property": "point defect", "of": {"defect": "Te vacancy"}, "method": {"name": "r²SCAN+rVV10 supercell at one k-point, searched from several starting structures in PBEsol, corrected for its size, and set against HSE06's band edges", "program": "VASP 6.6.1, with our DFT code for the band edges and the permittivity, and pydefect 0.10.1 for the correction", "known_error": "Seven anion vacancies' levels were 0.6 eV from measured ones on average; formation energies were 0.5 eV off for Schottky and Frenkel pairs, nearly all in halides, and a like calculation of neutral oxygen vacancies was 0.8 eV off."}, "notes": ["Charges from +2 to −4 were calculated, in a supercell of 48 atoms whose images lie 11.8 Å apart. There, at one mean-value k-point, away from Γ, VASP relaxed 22 defect structures with PBEsol, and then, with r²SCAN+rVV10, the best at each charge that the defect held. A relaxation stops, often at its first step in the second functional, once it is predicted to gain under 4 meV more in the first or 8 meV in the second, and that gain is counted. One that runs out of steps may have up to 50 meV left. The size correction (after Kumagai and Oba) uses a static permittivity taken as 17.2 to 18.2 by axis. In our DFT code's perturbation theory with r²SCAN a polar vibration is too near zero in frequency to fix the permittivity, and that vibration is taken as real and very soft. That functional gives this crystal a direct gap of only 0.47 eV, so the permittivity is a rough one, from a coarse k-mesh that avoids the points of high symmetry.", "The remaining notes are on the crystal's structure and ground state.", "The ground state's two gaps alone don't show whether spin–orbit coupling has inverted the bands.", "With spin–orbit coupling a gap in r²SCAN+rVV10 is usually too narrow, unless the bands are inverted, so it needn't be nearer the real one than the gap without."], "caution": "Some of these results are doubtful; see the notes after them.", "structure": {"cell": {"a": 6.3, "c": 12.514}, "sites": [["Hg", "2a", 0, 0, 0], ["Hg", "4d", 0, 0.5, 0.25], ["Be", "2b", 0, 0, 0.5], ["Te", "8i", 0.2239, 0.2239, 0.3861]], "relaxed_in": "r²SCAN+rVV10", "starting_structure": "a calculated one from the Alexandria database"}, "values": {"host_band_gap_eV": 0.87, "stable_charges": [2, 0, -2], "further_charges_may_be_stable": true, "transition_levels": [{"charges": "+2/0", "above_valence_band_eV": 0.17, "below_conduction_band_eV": 0.69}, {"charges": "0/-2", "above_valence_band_eV": 0.69, "below_conduction_band_eV": 0.17}], "formation_energy_with_fermi_level_at_valence_band_top_eV": {"+2": 0.82, "0": 1.18, "-1": 2.12, "-2": 2.56, "-3": 4.06}, "formation_energy_with_fermi_level_in_mid_gap_eV": 1.18, "growth_for_these_energies": {"favours_the_defect": "most", "chemical_potentials_from_elements_at_0_K_eV": {"Te": -0.32}, "in_equilibrium_with": ["the phases into which the crystal would decompose, in its place", "elemental Hg", "solid HgTe from the Materials Project"]}, "opposite_growth": {"chemical_potentials_from_elements_at_0_K_eV": {"Te": 0.0}, "in_equilibrium_with": ["the phases into which the crystal would decompose, in its place", "elemental Te"], "adds_to_formation_energy_eV": 0.32}, "capture_of_a_carrier": {"charge_before": -2, "captures": "hole", "zero_phonon_line_eV": 0.44, "relaxation_energy_eV": 0.15, "mean_phonon_energy_meV": null, "huang_rhys_factor": null, "classical_barrier_to_nonradiative_capture_eV": null, "emission_peak_if_radiative_eV": 0.3, "emission_width_at_300_K_eV": 0.21}}, "ground_state": {"method": "r²SCAN+rVV10", "program": "our DFT code", "energy_above_hull_meV_per_atom": 14, "magnetic_order": "none"}, "notes_on_the_results": {"notes": ["Aligned by the mean electrostatic potential, HSE06's valence-band top lies 0.21 eV below r²SCAN+rVV10's, and its conduction-band bottom 0.21 eV above r²SCAN+rVV10's, whose gap is 0.44 eV with the supercell's settings. These values leave out spin–orbit coupling, which narrows the ground state's gap by 0.25 eV. Unless it is said below, a deep level stays put while those edges move, so its depth changes by that edge's shift.", "The level (+2/0) takes more than one electron at once, and there the charge +1 lies at most 0.18 eV higher (which is what a free hole adds to the charge of 0), so the size of any negative U isn't known. The level (0/−2) takes more than one electron at once (negative U), and there the charge −1 lies 0.25 eV higher.", "At a charge of +2, its nearest Be (at first 2.45 Å away) moves about 0.6 Å outwards, and its 3 nearest Hg (at first 2.81 to 2.84 Å away) move about 0.65 Å outwards. At a charge of 0, one Hg atom nearby moves 2.2 Å, into the empty site, and then has 1 Hg at 3.06 Å, 1 Be at 3.33 Å and 1 Te at 3.72 Å. At a charge of −2, one Hg atom nearby moves 2.2 Å towards the site, and then has 1 Be at 2.41 Å and 1 Hg at 3.07 Å, while one other Hg atom moves 1.6 Å.", "These energies put the crystal 14 meV per atom above its competing phases of other formulas, which is within the functional's error, so it is taken as level with them, which narrows the chemical potentials' range or fixes them.", "At a charge of −2 the defect can capture a hole from the valence-band top, which frees 0.44 eV. The atoms then rearrange, by 31.1 amu^½ Å in mass-weighted distance, and give 0.15 eV to phonons, so the emission peaks at 0.30 eV. Of that relaxation, 0.06 eV is the correction for the cell's size, mostly for the ions' polarisation beyond it. The motion and its forces are only those within the cell. An atom moves by 1.5 Å or more, so that distance is too long if a like site lies nearer. By the forces that set off that motion, the phonons' mean energy is 20 meV, and so the Huang–Rhys factor is 7.2. That makes the band 0.13 eV wide at half its height in the cold, and 0.21 eV at 300 K. The two states' parabolas cross 0.15 eV up, which is the classical barrier to capture without light. Any error in HSE06's gap passes into these energies. This capture is at the level (−1/−2), 0.44 eV above the valence-band top and 0.42 eV below the conduction-band bottom. That isn't among the levels above, since the state at a charge of −1 misses being stable by 0.25 eV where it comes nearest. In that state, with one unpaired electron and 51% of the atoms' spin on two Hg and one Te, one Hg atom nearby moves 2.8 Å, into the empty site, and then has 1 Be at 2.47 Å and 2 Hg at 2.81 to 3.31 Å. One pair of parabolas doesn't describe so long a move, so the phonons' energy, the Huang–Rhys factor and the barrier can't be trusted. In our tests in GaN, this method's emission peaks were 0.15 to 0.9 eV too low.", "That near the valence-band top, and at so high a charge, (+2/0) may not lie in the gap at all, given the error of the correction for the cell's size. That near the conduction-band bottom, and at so high a charge, (0/−2) may not lie in the gap at all, given the error of the correction for the cell's size.", "With the Fermi level at the valence-band top, the formation energy is 5.37 eV at a charge of −4. By these runs that charge is never stable, and in a larger cell the defect may not keep it.", "At a charge of −3, where it isn't stable, the last carriers may be the band's own, which only so small a cell holds near the defect. The level (+2/0) lies inside r²SCAN's own valence band, and would leave the gap if it moved with that edge to HSE06's. The level (0/−2) lies inside r²SCAN's own conduction band, and would leave the gap if it moved with that edge to HSE06's. At a charge of 0 it has in effect become Hg on Te's site beside a vacancy of Hg. No barrier to that change was calculated, so a plain vacancy may persist, with other levels. Only the nearest neighbours are listed, so longer bonds may be left out.", "The remaining notes are on the crystal's structure and ground state.", "In r²SCAN+rVV10, a gap as narrow as this crystal's is often half the real one, or less."]}, "run_times": {"this_property": ["Our DFT code, r²SCAN single point, 2 runs (8 atoms): 12 s (147 k-points) and 16 s (36 k-points) on 4 vCPUs.", "Our DFT code, r²SCAN single point with band energies, 2 runs (8 atoms, 5×5×5 k-mesh): 13 s (bands at 3 k-points) and 28 s (bands at 61 k-points) on 4 vCPUs (AMD EPYC).", "Our DFT code, HSE06 single point with band energies (8 atoms, 75 k-points, bands at 1 k-point): 71 s on 16 vCPUs (Intel Xeon).", "Our DFT code, r²SCAN single point with band energies (8 atoms, 75 k-points, bands at 4 k-points): 10 s on 4 vCPUs (Intel Xeon).", "Our DFT code, r²SCAN DFPT permittivity and Born charges with their ground state (8 atoms, 32 k-points): 6.8 min on 4 vCPUs (Intel Xeon).", "Our DFT code, r²SCAN DFPT Γ-point phonons with their ground state (8 atoms, 32 k-points): 15 min on 4 vCPUs (Intel Xeon).", "pydefect, finite-size charge corrections, 28 runs: 1 to 4 s each on 4 vCPUs, summing to 77 s.", "Its runs, timed or not, include those on the perfect crystal, and any on an element, but not those behind its hull of competing phases."]}}